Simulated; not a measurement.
{"formula": "La3LuSe6", "space_group": "Pnnm", "property": "relaxed structure and ground state", "method": {"name": "r²SCANh", "program": "dft", "in_general": "The crystal is relaxed with density functional theory in a plane-wave PAW code, using r²SCANh, a hybrid of r²SCAN with a tenth of exact exchange, with spin. DFT starts from a learned potential's guess (PET-MAD or PET-OMat) where that lies near the starting structure, and from the starting structure too where the guess goes far. A few collinear magnetic orders are tried wherever a moment survives, and the relaxation keeps the starting symmetry unless such an order lowers it. All this is at 0 K, for perfectly ordered crystals, without zero-point energy, spin–orbit coupling, a Hubbard U or long-range dispersion forces. Here r²SCAN relaxes each crystal first and searches its magnetic orders. r²SCANh then relaxes it again on a coarser k-mesh, and its energy is corrected to the usual mesh by the change that r²SCAN shows between the two. That leaves an error of about 2 meV per atom in an insulator, and up to 20 in a metal. Where both functionals give a crystal no moments and a gap of over 0.15 eV, and r²SCAN shows that the coarser mesh displaces its structure, that is corrected in the same way."}, "structure": {"cell": {"a": 14.755, "b": 17.754, "c": 4.182}, "sites": [["La", "4g", 0.2486, 0.1013, 0], ["La", "4g", 0.3177, 0.8497, 0], ["La", "4g", 0.4526, 0.2809, 0], ["Lu", "2a", 0, 0, 0], ["Lu", "2c", 0, 0.5, 0], ["Se", "4g", 0.1053, 0.2467, 0], ["Se", "4g", 0.1229, 0.8886, 0], ["Se", "4g", 0.1861, 0.7099, 0], ["Se", "4g", 0.187, 0.4776, 0], ["Se", "4g", 0.4088, 0.5776, 0], ["Se", "4g", 0.478, 0.1044, 0]], "relaxed_in": "r²SCANh", "starting_structure": "a measured one from the Crystallography Open Database", "before_relaxation": {"space_group": "Pnnm", "cell": {"a": 14.62, "b": 17.574, "c": 4.154}, "sites": [["La", "4g", 0.2483, 0.0998, 0], ["La", "4g", 0.3191, 0.8488, 0], ["La", "4g", 0.4509, 0.2814, 0], ["Lu", "2a", 0, 0, 0], ["Lu", "2c", 0, 0.5, 0], ["Se", "4g", 0.105, 0.2457, 0], ["Se", "4g", 0.1255, 0.8902, 0], ["Se", "4g", 0.1866, 0.7102, 0], ["Se", "4g", 0.1875, 0.4764, 0], ["Se", "4g", 0.4091, 0.5785, 0], ["Se", "4g", 0.4767, 0.1051, 0]]}}, "values": {"volume_Å3_per_atom": 27.39, "density_g_per_cm3": 6.46, "formation_energy_eV_per_atom": -2.37, "band_gap_eV": 1.23, "least_direct_gap_eV": 1.23, "magnetic_order": "none"}, "measured": ["Measured at 193 K: a = 14.620 Å, b = 17.574 Å and c = 4.154 Å (Jin et al., Inorganic Chemistry, 2007; COD 4338937). The relaxed volume is 2.6% larger. In the measured cell, the relaxed fractional coordinates put every atom within 0.05 Å of its measured place."], "notes_on_the_results": {"notes": ["Relaxed La₃LuSe₆: space group Pnnm, 40 atoms in the primitive cell, 27.39 Å³ per atom, 6.46 g/cm³", "Neighbours: La1 has 8 Se at 3.00 to 3.39 Å. La2 has 7 Se at 2.96 to 3.15 Å. La3 has 8 Se at 3.05 to 3.24 Å. Lu1 and Lu2 have 6 Se at 2.68 to 2.84 Å [LuSe₆ octahedron, angles 84 to 96°]. Se1 and Se3 have 5 La at 3.00 to 3.34 Å. Se2 has 1 Lu at 2.68 Å and 3 La (1 at 2.96 and 2 at 3.05 Å). Se4 has 1 Lu at 2.79 Å and 4 La (2 at 3.09 and 2 at 3.18 Å). Se5 and Se6 have 2 Lu at 2.81 to 2.84 Å and 3 La at 3.12 to 3.39 Å.", "Formation energy: −2.370 eV per atom, from double hcp La (space group P6_3/mmc), hcp Lu (space group P6_3/mmc, ferromagnetic in the lowest state that our search found in r²SCANh, unlike the real metal) and trigonal Se (space group P3_121).", "Magnetism: no moments.", "r²SCAN had relaxed the crystal to 27.43 Å³ per atom.", "Band gap (r²SCANh): 1.23 eV, direct, at Γ. On this structure r²SCAN's gap is 0.77 eV, and direct."]}, "run_times": {"this_calculation": ["The learned potential PET-MAD, first guess at the structure, which DFT may not use (40 atoms): 10 s on 4 vCPUs (AMD EPYC).", "r²SCAN single point, 4 runs (40 atoms): from 20 s (8 k-points, spin-polarised) to 2.1 min (48 k-points) on 16 vCPUs (AMD EPYC), summing to 3.4 min.", "r²SCAN single point (40 atoms, 10 k-points): 42 s on 4 vCPUs (AMD EPYC).", "r²SCAN relaxation (40 atoms, 16 k-points, 6 steps): 37 s on 16 vCPUs (AMD EPYC).", "r²SCANh relaxation (40 atoms, 10 k-points, 4 steps): 2.1 min on 32 vCPUs (AMD EPYC).", "r²SCAN single point with band energies, 2 runs (40 atoms, 24 k-points): 27 s (bands at 5 k-points) and 63 s (bands at 68 k-points) on 16 vCPUs (AMD EPYC).", "r²SCANh single point (40 atoms, 6 k-points): 44 s on 32 vCPUs (Intel Xeon).", "Together these used 3.0 vCPU-hours."]}}